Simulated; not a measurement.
{"formula": "AgCuAl2Te4", "space_group": "I-4", "property": "surface energy and band edges", "of": {"face": "(1 0 1)", "terminations": ["Te, with Al at 0.62 Å beneath it as cut", "Cu, with Te at 0.65 Å beneath it as cut"]}, "method": {"name": "r²SCAN+rVV10 on a slab, with HSE06 for the band edges that are marked so", "program": "dft", "known_error": "In our tests on ten faces, ionisation energies were on average 0.4 eV off in HSE06 and 0.8 in r²SCAN, and up to 1.1 and 1.7 too low (MgO), and seven faces' affinities 0.3 and 0.4 eV off on average, and up to 0.9 and 1.2; the surface energy is untested."}, "notes": ["The cut breaks 4.8 Cu–Te (2.58 Å), 2.4 Ag–Te (2.75 Å) and 2.4 Al–Te (2.62 Å) bonds per nm², for the two new faces together.", "The slab's two sides differ, so its energy and stress are their means, and any pair of numbers is in the order of the terminations.", "The slab is bare and stoichiometric. A learned potential (PET-OMat) chose its cut and starting positions, from which r²SCAN+rVV10 relaxed it, with its middle held. A reconstruction may have been missed.", "The remaining notes are on the crystal's structure and ground state.", "r²SCAN+rVV10 puts Cu's and Ag's filled d levels too high, so such a compound's gap is typically 0.6 to 1.1 eV too narrow, and can close.", "With spin–orbit coupling a gap in r²SCAN+rVV10 is usually too narrow, so it needn't be nearer the real one than the gap without."], "caution": "Some of these results are doubtful; see the notes after them.", "structure": {"cell": {"a": 6.16, "c": 12.05}, "sites": [["Ag", "2a", 0, 0, 0], ["Cu", "2c", 0, 0.5, 0.25], ["Al", "2b", 0, 0, 0.5], ["Al", "2d", 0, 0.5, 0.75], ["Te", "8g", 0.2372, 0.2445, 0.3692]], "relaxed_in": "r²SCAN+rVV10", "starting_structure": "a calculated one from the Open Quantum Materials Database", "slab": {"atoms": 32, "thickness_A": 21.9, "surface_cell": {"a": 6.16, "b": 7.43, "gamma": 114.5}}}, "values": {"mean_surface_energy_J_per_m2": 0.49, "ionisation_energy_eV": [5.18, 5.11], "electron_affinity_eV": [3.59, 3.51], "ionisation_energy_hse06_eV": [5.56, 5.48], "electron_affinity_hse06_eV": [3.43, 3.35], "mean_tensile_surface_stress_averaged_over_directions_N_per_m": 0.2, "outer_atoms_move_out_from_slab_middle_A": [{"Te": 0.02}, {"Cu": -1.22}]}, "ground_state": {"method": "r²SCAN+rVV10", "program": "dft", "energy_above_hull_meV_per_atom": 7, "magnetic_order": "none"}, "notes_on_the_results": {"notes": ["Relaxing forms new Ag–Cu bonds of 2.78 Å.", "It moves Cu atoms by up to 1.5 Å, so the values are of a face that has rearranged, and may no longer end as it was cut.", "The values leave out spin–orbit coupling, which takes the crystal's gap from 1.59 to 1.45 eV, and can move both band edges.", "Another cut of this face gives 0.51 J/m², as the mean of its two sides."]}, "run_times": {"this_property": ["The learned potential PET-OMat, first guess at the structure, which DFT may not use (8 atoms): 9 s on 4 vCPUs (AMD EPYC).", "The learned potential PET-OMat, screening and relaxations of candidate slabs, 4 runs (at most 128 atoms): from 61 s (1 face) to 5.7 min (14 faces) on 16 vCPUs (AMD EPYC), summing to 9.4 min.", "r²SCAN+rVV10 single point, 17 runs: from 12 s (8 atoms, 160 k-points) to 2.9 min (40 atoms, 56 k-points, cell with vacuum) on 16 vCPUs (AMD EPYC), summing to 13 min.", "r²SCAN+rVV10 single point, 7 runs: from 14 s (8 atoms, 54 k-points) to 35 s (24 atoms, 4 k-points, cell with vacuum) on 4 vCPUs (AMD EPYC), summing to 2.8 min.", "r²SCAN+rVV10 relaxation in a fixed cell, 8 runs (cell with vacuum): from 29 s (24 atoms, 9 k-points, 4 steps) to 3.3 min (64 atoms, 8 k-points, 7 steps) on 16 vCPUs (AMD EPYC), summing to 8.2 min.", "r²SCAN+rVV10 single point with band energies, 4 runs (cell with vacuum): from 51 s (32 atoms, 12 k-points, bands at 20 k-points) to 3.7 min (64 atoms, 10 k-points, bands at 17 k-points) on 16 vCPUs (AMD EPYC), summing to 6.6 min.", "r²SCAN+rVV10 single point with band energies, 2 runs (8 atoms, bands at 1 k-point): 10 s (32 k-points) and 11 s (4×4×4 k-mesh) on 4 vCPUs (AMD EPYC).", "HSE06 single point with band energies (8 atoms, 4×4×4 k-mesh, bands at 2 k-points): 36 s on 16 vCPUs (AMD EPYC).", "HSE06 single point, 4 runs (cell with vacuum): from 4.7 min (24 atoms, 4 k-points) to 15 min (40 atoms, 3 k-points) on 16 vCPUs (AMD EPYC), summing to 35 min.", "Together these used 20 vCPU-hours.", "These runs were for 5 cuts of its faces together."]}}